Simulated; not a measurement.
{"formula": "MgCoP4O12", "space_group": "C2/c", "property": "altermagnetism and spin splitting", "method": {"name": "r²SCAN+U (U = 2.3 eV on Co)", "program": "dft", "known_error": "Its classing of a given order agreed with a second analysis for all 137 antiferromagnets in our tests, and r²SCAN overstated the largest splitting by 40% in the one metal that we set against photoemission (Yang et al., arXiv:2405.12575)."}, "notes": ["These values belong to the calculated collinear order, which may well not be the real one, and another order would have others.", "A mean splitting is over a k-mesh with points where symmetry allows no splitting, which in our tests made it typically 5% too low, and can hide most of a small one.", "The remaining notes are on the crystal's structure and ground state.", "In our tests on oxides, the gap in r²SCAN with a U missed measured ones by 0.5 eV on average, and was about as often too wide as too narrow.", "r²SCAN+U can choose the wrong magnetic order, or give one to a crystal that really has none."], "structure": {"cell": {"a": 11.768, "b": 8.267, "c": 10.023, "beta": 119.01}, "sites": [["Mg", "4e", 0, 0.552, 0.25], ["Co", "4c", 0.25, 0.25, 0], ["P", "8f", 0.0093, 0.2389, 0.4778], ["P", "8f", 0.1972, 0.0097, 0.6958], ["O", "8f", 0.0292, 0.3803, 0.4033], ["O", "8f", 0.0465, 0.2608, 0.9158], ["O", "8f", 0.0766, 0.108, 0.1495], ["O", "8f", 0.1447, 0.146, 0.5664], ["O", "8f", 0.1995, 0.421, 0.8225], ["O", "8f", 0.2326, 0.0777, 0.8466]], "relaxed_in": "r²SCAN+U (U = 2.3 eV on Co)", "starting_structure": "a calculated one from the Materials Project"}, "values": {"is_altermagnet": true, "largest_spin_moment_within_a_sphere_μB": 2.63, "wave_type": "d", "mean_splitting_in_the_top_1_eV_of_filled_states_eV": 0.01, "mean_splitting_in_the_bottom_1_eV_of_empty_states_eV": 0.005, "largest_splitting_in_those_filled_states_eV": 0.049, "is_clearly_below_other_sorts_of_order": false, "best_other_order_less_best_altermagnet_meV_per_magnetic_atom": 0.0}, "ground_state": {"method": "r²SCAN+U", "program": "dft", "energy_above_hull_meV_per_atom": 0, "magnetic_order": "antiferromagnetic"}, "notes_on_the_results": {"notes": ["In the calculated order, spins are opposed in all of the Co–Co pairs at 5.58 Å and in all at 6.50 Å. The real crystal's pattern can be another.", "It is an altermagnet, of d-wave type. No translation or inversion takes one spin's atoms to the other's, but a twofold rotation does. So the two spins' bands are split, with a sign that changes across two surfaces through Γ. Of the orders that were searched, the best that isn't an altermagnet lies within 0.5 meV per Co of it, which is too close to rank. That compares the best order of each sort on the structure and k-points of the search's rougher runs, and so leaves out what each gains by relaxing. An order that alternates from cell to cell is no altermagnet. For each of the 5 distinct ways to double the cell, the one that is most like this order was also run, with no atom moved from this order's own relaxed structure. The lowest of those, which alternates across the (1 1 −1) planes, lies 0.9 meV per Co higher. The energy that is given for the best other order counts the lowest of the doubled cells too.", "The splittings leave out spin–orbit coupling, and are between each band and the same band of the other spin at its k-point. The largest splitting found in the top 1 eV of the filled states is 0.049 eV, between −0.86 and −0.81 eV from the valence top, at the zone-boundary point k = (0.5, 0.5, 0). Bands are paired in order of energy, which understates a splitting where they cross. Here k is in the reciprocal axes of the conventional cell."]}, "run_times": {"this_property": ["r²SCAN+U single point, 6 runs (spin-polarised): from 34 s (36 atoms, 4×4×4 k-mesh) to 98 s (72 atoms, 32 k-points) on 16 vCPUs (AMD EPYC), summing to 5.8 min."]}}